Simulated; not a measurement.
{"formula": "ScFeAl4", "space_group": "Pmma", "property": "magnetic moments under pressure", "method": {"name": "r²SCAN, from cells of slightly less and more volume with the shape and atoms relaxed, at 0 K", "program": "dft", "known_error": "In our tests of r²SCAN on three strongly magnetic metals, the net moment's fall with pressure was within 12% of the measured one in two of them, but three times too small in YFe₂, and in 29 crystals whose d ln m/d ln V was 1 or more, another meta-GGA found no magnetic order in half, and typically differed by a factor of two in the rest."}, "notes": ["The remaining notes are on the crystal's structure and ground state.", "r²SCAN puts the magnetic metals Cr, Fe and Co too low in energy beside many of their compounds, so one that has been made can seem unstable, most of all where that element is among its competing phases.", "r²SCAN can give a metal moments that are too large, or that the real one lacks, and can choose the wrong order."], "structure": {"cell": {"a": 7.595, "b": 3.907, "c": 6.513}, "sites": [["Sc", "2e", 0.25, 0, 0.384], ["Fe", "2e", 0.25, 0, 0.7998], ["Al", "2a", 0, 0, 0], ["Al", "2f", 0.25, 0.5, 0.0481], ["Al", "4j", 0.0668, 0.5, 0.6889]], "relaxed_in": "r²SCAN", "starting_structure": "a calculated one from the Alexandria database"}, "values": {"log_moment_slope_with_log_volume": 5.12, "hydrostatic_bulk_modulus_GPa": 97.9}, "ground_state": {"method": "r²SCAN", "program": "dft", "energy_above_hull_meV_per_atom": 91, "magnetic_order": "antiferromagnetic"}, "notes_on_the_results": {"notes": ["With 2% less and more volume (steps of 0.02 in ln V), and the shape and atoms relaxed, in the same magnetic order, the pressure changes by +2.04 and −1.88 GPa, which is a bulk modulus of 97.9 GPa. Each 1% of volume changes a by 0.38%, b by 0.29% and c by 0.33%.", "The integral of the spin density's size, which is 0.30 μB per atom, changes by −10.77% when squeezed and by +9.73% when stretched, so d ln m/d ln V is 5.12."]}, "run_times": {"this_property": ["r²SCAN relaxation in a fixed cell, 6 runs (24 atoms, 240 k-points, spin-polarised): from 55 s to 2.1 min (both of those: 4 steps) on 16 vCPUs, summing to 9.6 min."]}}